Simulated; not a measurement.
{"formula": "LaF3", "space_group": "P6_3/mmc", "property": "relaxed structure and formation energy", "method": {"name": "r²SCAN", "program": "dft", "known_error": "On oxides and halides in our tests, it missed measured formation enthalpies by 0.07 eV per atom and volumes by 1% on average. Its competing phases and elements may have used any of our builds. Put on one zero, their energies agreed within 0.13 meV per atom in nine of ten, but about one magnetic run in fifty ended in another state."}, "notes": ["The hull is built from a list of measured and predicted phases of these elements, in the same method. Most of those were relaxed by a learned potential and then loosely by DFT, which in a few left the potential's cell as it was.", "A label such as F1 counts that element's sites, in the structure's order.", "The formation energy is relative to double hcp La and F₂ molecules.", "A real form can lie above another if it is made at high pressure or temperature. DFT can also misrank two forms, as r²SCAN puts rutile above anatase, and hcp Co above bcc.", "The gap of a halide in r²SCAN is typically 25 to 35% too narrow, by our tests."], "values": {"formation_energy_eV_per_atom": -4.489, "energy_above_hull_meV_per_atom": 19, "cohesive_energy_eV_per_atom": 6.13, "band_gap_eV": 6.76, "gap_is_direct": false, "least_direct_gap_eV": 6.84, "density_g_per_cm3": 5.92, "volume_Å3_per_atom": 13.75, "magnetic_order": "none", "dimensions_of_bonding": 3, "is_polar": false, "nearest_neighbours_Å": {"La–F": 2.4}, "neighbours": {"La": "11 F (3 at 2.40, 2 at 2.42 and 6 at 2.71 Å)", "F1": "3 La at 2.40 Å", "F2": "4 La (1 at 2.42 and 3 at 2.71 Å)"}, "lowest_mixture_of_other_formulas": [{"formula": "La4F15", "space_group": "R-3c", "share_of_atoms": 0.679, "formation_energy_eV_per_atom": -3.565, "structure_is_by_analogy": true}, {"formula": "LaF2", "space_group": "Fm-3m", "share_of_atoms": 0.321, "formation_energy_eV_per_atom": -3.783, "structure_is_from": "the Materials Project"}], "energy_above_that_mixture_meV_per_atom": -853}, "measured": ["Measured on LaF3 (P-3c1): band gap 9.7 eV.", "Measured on LaF3 (P-3c1): band gap 10.0 eV (approximate).", "Measured on LaF3 (P-3c1): band gap 10.0 eV (approximate value).", "Measured on LaF3 (P-3c1): cohesive energy 6.13 eV per atom (heats of formation).", "Measured on LaF3 (P-3c1): density 6 g/cm³.", "Measured on LaF3 (hexagonal, P-3c1): density 5.9 g/cm³ (298 K).", "Measured on LaF3 (P-3c1): formation enthalpy -4.39 eV/atom (298 K).", "Measured on LaF3 (P-3c1): formation enthalpy -1700 kJ/mol, or -4.405 eV/atom.", "Measured on LaF3 (P-3c1): formation enthalpy -1763.9 kJ/mol.", "Measured on LaF3 (P-3c1): optical gap 10.1 eV (295 K, synchrotron VUV absorption edge).", "Measured: volume 13.70 Å³/atom (diffraction)."], "structure": {"cell": {"a": 4.159, "c": 7.341}, "sites": [["La", "2c", "1/3", "2/3", 0.25], ["F", "2b", 0, 0, 0.25], ["F", "4f", "1/3", "2/3", 0.58]], "relaxed_in": "r²SCAN", "before_relaxation": {"source": "a calculated one from the Open Quantum Materials Database", "space_group": "Cmcm", "cell": {"a": 3.887, "b": 7.617, "c": 7.202}, "sites": [["La", "4c", 0, 0.2133, 0.25], ["F", "4c", 0, 0.5282, 0.25], ["F", "8f", 0, 0.1588, 0.5761]]}}, "notes_on_the_results": {"notes": ["DFT reaches this structure both by itself and after a learned potential has taken the relaxation's first steps. No distortion of lower symmetry was looked for, except any that an order of spins or orbitals brings, so the crystal may be unstable against one.", "The crystal's relaxation began in space group Cmcm with 8 atoms in the primitive cell, and ended within 0.03 Å of the higher symmetry of space group P6_3/mmc.", "Through its 11 F, La shares faces with 6 La, and edges with 6 La.", "The crystal lies 19 meV per atom above another structure of this formula, a measured one (COD 9017319) in space group P-3c1. That structure has a formation energy of −4.508 eV per atom and 13.7 Å³ per atom, and is listed with 24 atoms in its primitive cell. On its own mesh of k-points, that structure's gap is 7.1 eV in r²SCAN.", "The relaxed crystal is itself among the listed phases, one from the Materials Project, and the Materials Project or the COD lists a sample in that entry's space group, which needn't be the relaxed crystal's.", "No moments survive from a start with parallel spins.", "The band gap is indirect, from Γ to a point near k = (0.33, 0.3, 0.03). The least direct gap lies at Γ. Here k is in the reciprocal axes of the conventional cell."]}, "run_times": {"relaxation_and_ground_state": ["The learned potential PET-MAD, first guess at the structure, which DFT may not use (8 atoms): 12 s on 4 vCPUs (AMD EPYC).", "r²SCAN single point, 2 runs (8 atoms, 108 k-points, spin-polarised): 10 to 11 s each on 4 vCPUs (Intel Xeon).", "r²SCAN relaxation, 4 runs (8 atoms): from 8 s (48 k-points, 2 steps) to 13 s (108 k-points, 6 steps) on 4 vCPUs (Intel Xeon), summing to 44 s.", "r²SCAN relaxation (8 atoms, 375 k-points, 2 steps): 10 s on 16 vCPUs (Intel Xeon).", "r²SCAN single point with band energies, 2 runs (8 atoms, 108 k-points): 8 s (bands at 17 k-points) and 12 s (bands at 110 k-points) on 4 vCPUs (Intel Xeon).", "Together these used 9.1 vCPU-minutes."]}}